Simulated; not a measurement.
{"defect": "interstitial C", "place": "1.3 Å from the electrode's outer plane at interface 1", "stack": "monoclinic ZrO₂(010) between TiN(001) electrodes with 5.5 more O per nm²", "series": ["Interstitial C, in a stack of monoclinic ZrO₂(010) between TiN(001) electrodes with 5.5 more O per nm², by its depth", "Interstitials at interface 1, in a stack of monoclinic ZrO₂(010) between TiN(001) electrodes with 5.5 more O per nm², by the element", "Interstitial C at the interface, for monoclinic ZrO₂ between electrodes, by the electrode"], "model": "The clean cell has 300 atoms and an area of 108 Å², with sides of 10.7 and 10.8 Å. It repeats the electrode and the oxide with no vacuum, so it's a shorted capacitor with two interfaces, whose outer planes of metal are 22.0 Å apart. The electrode is 5 atomic planes of rock-salt TiN(001). It's strained by +3.3% and −2.3% in the plane, to fit the oxide, which has r²SCAN's lattice. The oxide has 6 O atoms beyond its formula for each interface. From interface 1 to 2, its planes of 8 cations have 14, 16, 16, 16, 16, 16, 16 and 14 O atoms before, between and after them. The learned potential PET-MAD annealed its faces from 2200 K, with springs that kept the electrode whole and the layers from mixing. r²SCAN took the lowest of 3 such stacks, tried 14 local disturbances on it (none of the last round lowered it by over 0.06 eV), and relaxed its atoms and period. It is one model, and a real interface has many structures.", "method": "Plane-wave PAW DFT, with waves that fade out about a cutoff of 510 eV and end at 561, a shifted 2×2×1 k-mesh and 0.2 eV of Gaussian smearing, extrapolated to none. The meta-GGA r²SCAN relaxed all the atoms. The screened hybrid HSE06, the meta-GGA LAK and the GGA PBEsol are single points on its structures. Each functional's last run had a search for lower electronic states, and a free spin unless a note says otherwise. A hybrid gives the oxide the widest gap of these, and is the least suited to the metal. The learned potential PET-MAD tried it in 14 voids of this region, and relaxed 29 more starts around the best. r²SCAN relaxed 6 of the resulting forms. Before r²SCAN's lowest form was chosen, another learned potential relaxed 64 distortions of the best so far, and r²SCAN relaxed 3 of the new forms that it gave. The lattice is the clean stack's. Every formation energy includes r²SCAN's step to a 4×4×1 mesh, which is +0.25 eV. The oxide's band edges are its bulk's in the same functional, lined up by the potential at its inner atoms. The cell is neutral, so any charge on the defect comes from the electrodes, whose Fermi level sets it. Every value is for this cell's 9.2 × 10¹³ defects per cm², with no correction to a lone defect. Inside the oxide that density favours smaller charges, lowers a positive defect's levels and raises a negative one's. No value has vibrations or temperature.", "known_errors": "Against 10 measured barriers for electrons, in stacks with stoichiometric interfaces, HSE06 was 1.34 eV off on average (42% of their size), mostly too low. That failed our check, as it did no better between like cases than predicting no change. Against 8 measured barriers for electrons, in stacks with oxidised interfaces, HSE06 was 0.80 eV off on average (25% of their size), mostly too low. That failed our check, as it did no better between like cases than predicting no change. A defect's shift of the barrier had the measured sign in 9 of 9 cases in HSE06, as a median over sites, though 7 of those medians were under 0.1 eV. No formation energy or size of a shift was checked. Where this model's barriers differ from a real gate's, a defect inside the oxide can take another charge there, and its energy differs by about its charge times that. In r²SCAN, doubling the cell's area (at one k-point) lowered the formation energies of charged defects inside the oxide by 0.07 to 0.21 eV in HfO₂ (four cases, averaging 3.5% of their mean size) and by 0.4 to 0.5 eV in SiO₂ (three, 23%). It moved two in amorphous Al₂O₃ by −0.1 and +0.7 eV, the second of which had rebuilt the small cell's glass, and two at an interface by up to 0.06 eV. A harder search, from other random starts, agreed within 0.02 eV in 22 of 23 sampled cases, and lowered one O vacancy in a glass by 1.4 eV (23%). Both used only PET-MAD. Further starts from another learned potential lowered 5 of 50 cases by over 0.1 eV, by a median of 0.4 eV (19%) and up to 4.8, and the method says whether this case had those. No search annealed, so a lower form can still be missed, above all in a glass.", "notes": ["The barrier's shift is this form's, and not the defect's in general. In r²SCAN another form, in which no atom has left its site, is 0.47 eV higher, and at this cell's density shifts it by −0.09 eV instead of −0.24."], "conventions": "A formation energy exchanges atoms with graphite. A solid element has its r²SCAN structure and no spin. Edges and peaks count from the Fermi level, and the near atoms' places from the defect, with z rising through the oxide from interface 1 to 2. The barrier runs from the Fermi level to the oxide's conduction edge. The bands' shift fades towards a far electrode because the two are shorted. The barrier's shift follows that of the bands back to the nearer interface, and a positive one raises the electrode's effective work function. A peak is one in the density of Kohn–Sham states on the oxide's atoms near the defect, between −5 and +2.8 eV, and isn't a charge transition level. An orbital of both spins that lay wholly on those atoms would count as two states.", "formation_energy_eV": {"HSE06": 2.15, "LAK": 3.0, "r²SCAN": 2.52, "PBEsol": 1.6}, "electron_barrier_of_the_clean_interface_eV": {"HSE06": 1.68, "LAK": 1.42, "r²SCAN": 1.39, "PBEsol": 1.18}, "shift_of_that_barrier_eV": {"HSE06": -0.22, "LAK": -0.25, "r²SCAN": -0.24, "PBEsol": -0.23}, "agreement_of_the_functionals": {"formation_energy": "the same sign in all, with a spread of 1.40 eV, or 60% of its mean size", "shift_of_the_barrier": "the same sign in all, with a spread of 0.03 eV, or 13% of its mean size"}, "relaxed_structure": {"r²SCAN": {"bonds_angstrom": {"C301": {"O294": 1.28, "O121": 1.3, "N97": 1.33}}, "broken_bonds_angstrom": {"Ti103–O294": 3.27, "Zr131–O152": 3.07, "Zr133–O292": 3.11}, "largest_move_of_a_host_atom_angstrom": {"within 5 Å": 1.23, "beyond": 0.22}, "near_atoms_angstrom": {"C301": [0.0, 0.0, 0.0], "O294": [0.29, 0.86, 0.9], "O121": [-0.23, -1.23, 0.36], "N97": [-0.02, 0.32, -1.29], "Ti104": [-0.32, -2.11, -1.52], "O292": [2.51, -0.62, 0.45], "Ti103": [2.33, -0.29, -1.39], "Ti115": [-2.23, 0.87, -1.33], "O128": [-2.38, 1.28, 0.65], "Ti114": [0.37, 2.63, -1.04], "Zr131": [2.04, 0.34, 2.02], "N98": [-2.38, -1.47, -1.45], "Zr134": [-0.76, -2.3, 2.19], "N100": [1.78, -2.35, -1.51], "O143": [0.84, -0.85, 3.11], "O124": [0.13, 3.3, 0.69], "N109": [2.38, 1.94, -1.42]}}}, "other_minima_without_the_electronic_search": {"r²SCAN": [{"eV_higher": 0.14, "bonded_to": "two O, one N and one Ti"}, {"eV_higher": 0.3, "bonded_to": "two O, one N and one Ti"}, {"eV_higher": 0.47, "bonded_to": "one N, one O and one Ti"}, {"eV_higher": 0.8, "bonded_to": "two Ti and one N"}, {"eV_higher": 1.05, "bonded_to": "three Ti and one N"}]}, "electrons": {"HSE06": {"oxide_edges_nearest_the_defect_in_the_clean_stack_eV": {"valence": -3.53, "conduction": 1.68}, "those_edges_as_the_layer_of_defects_shifts_them_eV": {"valence": -3.65, "conduction": 1.56}, "peaks_that_it_adds_in_that_gap": "none found", "bader_electrons_gained_by_the_electrode": 1.66, "bader_charges": {"C301": 2.03, "O294": -1.32, "O121": -1.32, "N97": -1.64}, "their_changes_from_the_clean_stack": {"O294": -0.1, "O121": -0.09, "N97": -0.02}, "spin_on_the_near_atoms_muB": 0.04, "shift_of_the_oxide's_bands_eV_by_distance_from_that_interface": {"5 Å": -0.14, "8 Å": -0.16, "11 Å": -0.14, "14 Å": -0.11, "18 Å": -0.07}}, "LAK": {"oxide_edges_nearest_the_defect_in_the_clean_stack_eV": {"valence": -2.86, "conduction": 1.42}, "those_edges_as_the_layer_of_defects_shifts_them_eV": {"valence": -3.01, "conduction": 1.27}, "peaks_that_it_adds_in_that_gap": "none found", "bader_electrons_gained_by_the_electrode": 1.68, "bader_charges": {"C301": 2.11, "O294": -1.34, "O121": -1.34, "N97": -1.67}, "their_changes_from_the_clean_stack": {"O294": -0.13, "O121": -0.11, "N97": -0.05}, "spin_on_the_near_atoms_muB": 0.0, "shift_of_the_oxide's_bands_eV_by_distance_from_that_interface": {"5 Å": -0.15, "8 Å": -0.18, "11 Å": -0.15, "14 Å": -0.12, "18 Å": -0.07}}, "r²SCAN": {"oxide_edges_nearest_the_defect_in_the_clean_stack_eV": {"valence": -2.76, "conduction": 1.39}, "those_edges_as_the_layer_of_defects_shifts_them_eV": {"valence": -2.91, "conduction": 1.24}, "peaks_that_it_adds_in_that_gap": "none found", "bader_electrons_gained_by_the_electrode": 1.62, "bader_charges": {"C301": 2.04, "O294": -1.32, "O121": -1.31, "N97": -1.62}, "their_changes_from_the_clean_stack": {"O294": -0.13, "O121": -0.11, "N97": -0.05}, "spin_on_the_near_atoms_muB": 0.0, "shift_of_the_oxide's_bands_eV_by_distance_from_that_interface": {"5 Å": -0.15, "8 Å": -0.18, "11 Å": -0.15, "14 Å": -0.11, "18 Å": -0.07}}, "PBEsol": {"oxide_edges_nearest_the_defect_in_the_clean_stack_eV": {"valence": -2.41, "conduction": 1.18}, "those_edges_as_the_layer_of_defects_shifts_them_eV": {"valence": -2.55, "conduction": 1.04}, "peaks_that_it_adds_in_that_gap": "none found", "bader_electrons_gained_by_the_electrode": 1.5, "bader_charges": {"C301": 1.89, "O294": -1.25, "O121": -1.24, "N97": -1.52}, "their_changes_from_the_clean_stack": {"O294": -0.11, "O121": -0.1, "N97": -0.04}, "spin_on_the_near_atoms_muB": 0.0, "shift_of_the_oxide's_bands_eV_by_distance_from_that_interface": {"5 Å": -0.14, "8 Å": -0.17, "11 Å": -0.14, "14 Å": -0.1, "18 Å": -0.07}}}, "run_times": ["survey of an interstitial's places with the learned potential PET-MAD (301 atoms): 314 s on 16 vCPUs (AMD EPYC).", "search of the defect's forms with the learned potential PET-MAD (301 atoms): 655 s on 16 vCPUs (AMD EPYC).", "relaxation with r²SCAN, 10 runs (300 to 301 atoms): 106 to 934 s each on 16 vCPUs (AMD EPYC, AMD EPYC 9755, Intel Xeon, Intel Xeon 6975P-C).", "single point with r²SCAN, 4 runs (300 to 301 atoms): 220 to 1,876 s each on 32 vCPUs (AMD EPYC, AMD EPYC 9755, Intel Xeon).", "relaxations with a learned potential, and not DFT (301 atoms): 17 s on one shared H100.", "single point with HSE06 (300 atoms): 459 s on one H200.", "run in the DFT code that needed a larger machine (301 atoms): 4,953 s on 60 vCPUs (AMD EPYC).", "single point with HSE06 (301 atoms): 501 s on one H100.", "single point with LAK, 2 runs (300 to 301 atoms): 577 to 887 s each on 32 vCPUs (AMD EPYC).", "single point with PBEsol, 2 runs (300 to 301 atoms): 418 to 755 s each on 32 vCPUs (AMD EPYC, Intel Xeon)."]}